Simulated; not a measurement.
{"formula": "Sc3Mg3Zn2", "space_group": "R3m", "property": "orbital make-up of the electronic states", "method": {"name": "r²SCAN, with Löwdin's projections of the states", "program": "our DFT code", "known_error": "In our tests on 61 crystals, our DFT code and VASP agreed within 0.05 eV on a centre and 1 point on a share nine times in ten, but another choice of orbitals often changes a share by 10 to 60% of itself, and typically moves a centre by 0.1 eV, or by 0.3 for an early metal's d and 0.7 for a metal's p."}, "notes": ["Our DFT code projects the states on free atoms' orbitals, made orthogonal by Löwdin's method, and our own script averages over energy, so counts and shares are approximate.", "A shell's centre is the mean energy of the middle 80% of its filled states, over all its element's atoms, and its marks are the means around their 10% and 90% points. Its count includes its share of the bonds, so a formally empty shell has one too.", "In our tests against measurement (in arXiv:1505.05245 and arXiv:2007.11150), r²SCAN put the d states of Zn and Cd 1.6 to 3.2 eV too high.", "Energies are from the Fermi level, and states are counted down to −17 eV. A shell may have gaps between its marks, so its centre is a mean and needn't be a level. Weight in a distant band can pull a mark far out, and the centre too.", "Densities of states are of both spins, and are converged to about 5%, except beside narrow peaks and in dips. Those at the Fermi level are averaged over about 0.1 eV, so beside a steep edge they take in its tail.", "The rest of the states lies in shells that aren't named, such as most elements' outer s, or in no orbital, as between the atoms. Most metals' empty p shells aren't projected on, so their neighbours' counts and shares take in part of that weight.", "The d shell of Sc is wide enough to take in part of the neighbours' states, so its weight in the filled states and at the Fermi level can be too high."], "structure": {"cell": {"a": 4.837, "c": 23.913}, "sites": [["Sc", "3a", 0, 0, 0], ["Sc", "3a", 0, 0, 0.2482], ["Sc", "3a", 0, 0, 0.4994], ["Mg", "3a", 0, 0, 0.1238], ["Mg", "3a", 0, 0, 0.6257], ["Mg", "3a", 0, 0, 0.7503], ["Zn", "3a", 0, 0, 0.372], ["Zn", "3a", 0, 0, 0.8757]], "relaxed_in": "r²SCAN", "starting_structure": "a calculated one from the Alexandria database"}, "values": {"filled_shells": {"Sc 3d": {"electrons_per_atom": 2.2, "centre_eV": -1.28, "lower_mark_eV": -3.5, "upper_mark_eV": -0.2}, "Zn 3d": {"electrons_per_atom": 10.0, "centre_eV": -7.08, "lower_mark_eV": -7.2, "upper_mark_eV": -7.0}}, "states_at_the_fermi_level_per_eV_per_atom": 0.65, "mean_states_per_eV_per_atom_in_ranges_from_the_fermi_level": {"−1.5 to 0 eV": 0.65, "−0.3 to 0 eV": 0.61, "0 to 0.3 eV": 0.64, "0 to 1.5 eV": 0.72}, "shares_at_the_fermi_level_percent": {"Sc 3d": 71, "Zn 3d": 1, "the rest": 28}, "states_at_the_fermi_level_per_eV_per_atom_of_its_element": {"Sc 3d": 1.23, "Zn 3d": 0.018}}, "ground_state": {"method": "r²SCAN", "program": "our DFT code", "energy_above_hull_meV_per_atom": 64, "magnetic_order": "none"}, "notes_on_the_results": {"notes": ["Within 1.5 eV of the Fermi level the density of states, per eV and atom and averaged over about 0.1 eV, is highest (1.34) at the upper end of that range. Within 1.5 eV of the Fermi level it is lowest (0.34) at +0.55 eV."]}, "run_times": {"this_property": ["Our DFT code, r²SCAN single point with density of states (8 atoms, 9×9×9 k-mesh, 16×16×16 k-mesh for the density of states): 45 s on 16 vCPUs (AMD EPYC)."]}}